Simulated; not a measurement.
{"formula": "VNiP", "space_group": "Pnma", "property": "phonon-limited electrical resistivity", "method": {"name": "An attempt at harmonic phonons and their coupling to each spin's electrons by linear response in PBEsol, without spin–orbit coupling", "program": "dft", "known_error": "It leaves out magnons and disorder of the spins, and in our tests it gave 0.24 to 0.79 times the measured resistivities of seven magnets that are ordered at 300 K, and Fe's current a polarisation of 21%, against 77% measured in a film (arXiv:2412.20531)."}, "notes": ["It's in PBEsol since we don't run r²SCAN's linear response on magnets."], "caution": "The crystal's structure or ground state is in some doubt; see the notes after the results.", "values": {"resistivity_300K_microohm_cm": null}, "structure": {"cell": {"a": 5.85, "b": 3.515, "c": 6.807}, "sites": [["V", "4c", 0.0273, 0.25, 0.1686], ["Ni", "4c", 0.1437, 0.25, 0.5649], ["P", "4c", 0.2654, 0.25, 0.8748]], "relaxed_in": "r²SCAN", "starting_structure": "a calculated one from the Materials Project"}, "ground_state": {"method": "r²SCAN", "program": "dft", "energy_above_hull_meV_per_atom": 0, "magnetic_order": "antiferromagnetic"}, "notes_on_the_results": {"notes": ["No value is given. PBEsol loses its moments, so the response would be of another state than the ground state's. Either state may be the real one.", "The remaining notes are on the crystal's structure and ground state.", "Only some starts reach its moments, and DFT often gives such a metal moments that the real one lacks, so this one's may not be real."]}, "run_times": {"this_property": ["PBEsol single point (24 atoms, 36 k-points, spin-polarised): 17 s on 4 vCPUs (Intel Xeon).", "PBEsol single point (24 atoms, 336 k-points, spin-polarised): 32 s on 16 vCPUs (AMD EPYC).", "PBEsol relaxation, 2 runs (24 atoms): 20 s (336 k-points, 2 steps) and 24 s (150 k-points, 7 steps) on 16 vCPUs (AMD EPYC).", "Together these used 21 vCPU-minutes."]}}